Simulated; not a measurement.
{"fragment": "SiHCl3", "formula": "SiHCl3", "covered_by": "CH2CHCH2*, 4 in the cell, or 3.4 a nm²", "face": "CoSi(100)", "about": "Part of a network of reactions for the thermal atomic layer deposition of CoSi on itself. The slab was cut from the crystal at rev-vdW-DF2's lattice (a = 4.419 Å), and is 7.5 Å thick, with its lowest 50% of atoms held and Co and Si outermost. In rev-vdW-DF2 it had the lowest surface energy, by only 1 to 3%, of 29 endings of 6 low-index faces that aren't polar, each in its smallest cell, at chemical potentials midway between those of the film's equilibria with its two neighbouring solids. In rev-vdW-DF2's tests of this slab with Cl, CO and an adatom, a finer k-mesh than the energies' moved an energy of adsorption by up to 0.008 eV (0.5%), a wider cell (where the site was the same) by 0.005 eV (0.3%), and more held layers by 0.01 eV (0.7%), where the percentages are of those energies' mean size. The clean slab has no moment in rev-vdW-DF2, but r²SCAN+rVV10 has a magnetic state that is 20 meV an atom lower, which isn't used.", "method": "Plane-wave PAW DFT in our DFT code. rev-vdW-DF2 made the structures and vibrations, from starts that learned potentials proposed, and r²SCAN+rVV10, optB88-vdW and RPBE are single points on those structures. optB88-vdW is close kin to rev-vdW-DF2, so their agreement shows little. RPBE has no dispersion, so it binds large fragments too weakly, to the slab and to each other. A star marks what is adsorbed. Energies are electronic, with no zero-point energy unless they say so. PET-MAD ran with D3 dispersion. The slab is Co48Si48, with its lowest 48 atoms held, in a cell of 1.17 nm² by 27.5 Å, with a dipole correction. Its k-mesh is 2×2 shifted for structures and 3×3 for energies, which are extrapolated from a Gaussian smearing of 0.2 eV. Each energy had a search for lower electronic states. rev-vdW-DF2's also tested for a magnet, and the other methods have spin only where it found one. In a bond or a structure the slab's atoms are marked (s) and the layer's (l), and z is from the slab's highest atom under the layer alone. Atoms count as bonded within 1.22 times the sum of their covalent radii plus 0.1 Å, and hollows of different stacking aren't told apart. Wavenumbers are with the slab held still, so by the reduced mass the stretch of a bond to one of its atoms is too low, by up to about half where that atom is much the lighter. The layer is held still too, so the stretch of a heavy atom's bond to one of its light atoms can be several times too low. The layer's copies are spectators, and whatever the equation names is added to them. Every structure has that same count, which stay whole on the slab but are arranged anew, and its energy is taken against the layer alone, as its own search arranged it, which needn't be the lowest way. What is added can squeeze the spectators into the rest of a small cell, which can cost more than on a wide face at this coverage. Only a metal atom that is added, bare or in a complex, may bond to spectators, and not if one of its ligands is their like. Any other bond to one counts as another species, and so as another step. Whether such a layer would form, or last at a process's temperature, isn't tested here.", "the_layer_alone_in_rev-vdW-DF2": {"copies_by_their_bonds": {"C to 1 Co (×2); C to 1 Si": 4}}, "known_errors": ["Against 9 binding energies of H, O and small molecules on Ru, Rh and Ir, derived from measurements, the mean absolute error was 0.33 eV (29% of the mean size) in rev-vdW-DF2, 0.49 (43%) in r²SCAN+rVV10, 0.33 (29%) in optB88-vdW and 0.29 (25%) in RPBE. In rev-vdW-DF2, all of them were too strong. RPBE's error is mostly that of NH₃ and two alkanes, which it binds too weakly or not at all. In rev-vdW-DF2, 7 differences between them of over 0.2 eV (0.61 on average) were 25% off, and 100% had the right sign. So rev-vdW-DF2 missed our pass mark (0.2 eV and 25%, with differences under 50% off and 85% right in sign). Trends between faces are barely tested. No measured case had a halogen, a precursor or a large ligand, or was on Mo or a compound.", "That check is of clean faces. Among spectators only two values were checked, water's binding among O on Ru and CO's barrier to burning among O on Rh (with 0.44 of a layer, against the measured 0.5), and the mean absolute error was 0.18 eV (20% of the mean size) in rev-vdW-DF2, 0.33 (37%) in r²SCAN+rVV10, 0.18 (21%) in optB88-vdW and 0.27 (30%) in RPBE. These are too few for a pass.", "A lower arrangement may exist. A fragment that is no step's reactant has seldom had such a start.", "Of 161 random states and tops on covered faces, a search twice as long from another seed found one lower by over 0.1 eV for 29 (18%), by 1.12 eV at most, and only a higher one for 25. It found one for 1 of the 2 that had none.", "In 14 random cases with no spin in the narrower cells, VASP's r²SCAN+rVV10 gave the saddles' heights over their two ends within 0.008 eV of this program's on average (1.0% of their mean size), and 0.04 eV at worst."], "search": "The learned potential PET-MAD relaxed 56 starts, and then 64 changes to the lowest. The starts brought the free molecule down onto the layer or into a hole in it, or took its poses from the clean face, so a lower form may lie behind a barrier. Some were set aside, as it broke up (4 starts). Another learned potential relaxed the lowest again. DFT relaxed 3 of the proposed structures.", "reaction": "SiHCl3(g) → SiHCl3*", "its_energy_eV": {"covered": {"rev-vdW-DF2": -0.88, "r²SCAN+rVV10": -1.14, "optB88-vdW": -0.87, "RPBE": 1.09, "range": "2.23 eV, 224% of their mean size (0.27 eV without RPBE)", "signs": "differ, but only by RPBE's"}, "clean": {"r²SCAN+rVV10": -1.27, "optB88-vdW": -1.19, "RPBE": 0.01}}, "rise_from_the_clean_face_eV": {"r²SCAN+rVV10": 0.13, "optB88-vdW": 0.32, "RPBE": 1.08, "signs": "agree"}, "entrance": "PET-MAD pressed the molecule through the layer onto the slab and lifted it off in several ways, and DFT relaxed only the highest point of the lowest one or two, with the height of its centre held and springs that keep its bonds from stretching far, which can raise it. A point whose layer then moved by over 0.8 Å is passed over, so the easiest way in may be lower. It lay 4.2 Å from the slab, and at 0.09 eV against the free molecule in rev-vdW-DF2. So no clear barrier over the gas was seen, but the potential may hide one further in.", "in_rev-vdW-DF2": {"bonded": "Si to 1 Co and 1 Si; H to 1 Co; Cl to 1 Co", "bonded_on_the_clean_face": "Si to 1 Co; Cl to 1 Co (×2)", "bonds_to_the_slab_Å": {"Si2–Co(s)": [2.23], "Si2–Si(s)": [2.7], "H3–Co(s)": [1.52], "Cl4–Co(s)": [2.36]}, "own_bonds_Å": {"Cl1–Si2": 2.12, "Si2–H3": 1.85, "Si2–Cl4": 2.31, "Si2–Cl5": 2.1}, "bader_charge_e": -0.41, "bader_charges_e": {"Cl1": -0.72, "Si2": 1.92, "H3": -0.27, "Cl4": -0.62, "Cl5": -0.73}, "work_function_eV": {"the_layer_alone": 4.07, "with_it": 4.64}, "wavenumbers_cm-1": "59 72 94 135 153 172 181 215 265 307 454 465 484 697 1851", "to_the_nearest_spectators_Å": ["H3–H(l) 2.11", "Cl1–H(l) 2.27", "Cl1–H(l) 2.58"], "structure_Å": "Cl1 0.00 0.00 2.95; Si2 -1.53 -1.00 1.89; H3 -2.58 0.43 1.33; Cl4 -0.26 -2.92 1.98; Cl5 -2.77 -1.46 3.52; Si(s) -1.74 -2.41 -0.40; Co(s) -2.46 -0.28 0.00; Co(s) 0.36 -3.24 -0.27; H(l) -4.27 0.99 2.47; H(l) -0.85 1.81 1.87; H(l) 2.04 -1.17 1.88"}, "doubts": ["Some of these results are doubtful; see the notes after them."], "notes_on_the_results": {"doubts": ["SiHCl3* on the clean face has a pose 0.54 eV lower in rev-vdW-DF2 that counts as broken, though its Si–H distance is only 1.91 Å, so its energy depends on where a bond is taken to end.", "In rev-vdW-DF2 4 of 5 starts of SiHCl3* on the clean face didn't stay as they were. The lowest of those became SiCl3* + H*, 0.54 eV below the given state, which may be short-lived.", "On PET-MAD 16 of 112 starts of SiHCl3* on the clean face broke up, so it may split as it lands. Its state is only the lowest that stayed whole."]}, "run_times": ["a search for a fragment's layers with the learned potential PET-MAD (176 atoms): 5,891 s on 16 vCPUs (AMD EPYC).", "anneals by molecular dynamics, and relaxations with a learned potential, and not DFT (128 atoms): 136 s on one shared H100.", "relaxations with a learned potential, and not DFT, 2 runs (128 to 133 atoms): 2 s each on one shared H100.", "rev-vdW-DF2 relaxation of a slab in our DFT code, 8 runs (128 to 133 atoms): 131 to 301 s each on 16 vCPUs (AMD EPYC, Intel Xeon).", "rev-vdW-DF2 single point on a slab in our DFT code, with a search for lower electronic states, 4 runs (128 to 133 atoms): 39 to 1,306 s each on 16 vCPUs (AMD EPYC, Intel Xeon).", "a search for a fragment's poses with the learned potential PET-MAD (101 atoms): 1,091 s on 16 vCPUs (AMD EPYC).", "a search for a fragment's poses among spectators with the learned potential PET-MAD (133 atoms): 2,030 s on 16 vCPUs (Intel Xeon).", "r²SCAN+rVV10 single point on a slab in our DFT code, with a search for lower electronic states, 3 runs (128 to 133 atoms): 236 to 438 s each on 16 vCPUs (AMD EPYC, Intel Xeon).", "optB88-vdW single point on a slab in our DFT code, with a search for lower electronic states, 3 runs (128 to 133 atoms): 86 to 210 s each on 16 vCPUs (AMD EPYC, Intel Xeon).", "RPBE single point on a slab in our DFT code, with a search for lower electronic states, 3 runs (128 to 133 atoms): 55 to 167 s each on 16 vCPUs (AMD EPYC, Intel Xeon).", "rev-vdW-DF2 force constants of an adsorbate by finite differences in our DFT code (133 atoms): 1,284 s on 16 vCPUs (Intel Xeon).", "rev-vdW-DF2 relaxation with a molecule's height held in our DFT code, with the learned potential PET-MAD choosing the steps (133 atoms): 102 s on 16 vCPUs (AMD EPYC)."]}